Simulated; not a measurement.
{"formula": "K3SbSeS3", "space_group": "R3c", "property": "Mössbauer parameters", "of": {"nucleus": "121Sb"}, "method": {"name": "r²SCAN+rVV10", "program": "dft", "known_error": "In our tests its isomer shifts missed 16 measured ones by 0.5 mm/s on average, and its quadrupole couplings missed 83 measured ones of various elements, three of them Sb's, by 10% in the median."}, "notes": ["The parameters are for atoms at rest. Velocities are for the γ ray of 37.13 keV. The coupling is eQVzz, for the ground level's tabulated quadrupole moment Q of −543 mb (Stone, IAEA, INDC(NDS)-0833, 2021).", "The isomer shift is against InSb, from the density at the nucleus by a straight line that is fitted to the measured shifts of 16 sites. In our tests that line put InSb itself at +0.47 mm/s, and not at zero. How well it ranks similar crystals hasn't been tested.", "Spin–orbit coupling is left out, which can move the gradients at and beside Sb. In our tests it moved some heavy elements' by next to nothing, and Bi's in Bi₂Se₃ by over half.", "The remaining notes are on the crystal's structure and ground state.", "The gap in r²SCAN+rVV10 is typically 20 to 30% too narrow, by our tests."], "values": {"sites": {"Sb": {"isomer_shift_mm_per_s": 2.52, "quadrupole_coupling_mm_per_s": 0.28, "Vzz_1e21_V_per_m2": -0.63, "asymmetry": 0, "Vzz_axis": "along c (towards a neighbouring Se)"}}}, "structure": {"cell": {"a": 11.052, "c": 13.24}, "sites": [["K", "18b", 0.0091, 0.4648, 0], ["Sb", "6a", 0, 0, 0.0052], ["Se", "6a", 0, 0, 0.1933], ["S", "18b", 0.1944, 0.4366, 0.6122]], "relaxed_in": "r²SCAN+rVV10", "starting_structure": "a calculated one, made by putting other elements into a structure from the Materials Project or the Crystallography Open Database and relaxing it with the learned potential PET-OMat"}, "ground_state": {"method": "r²SCAN+rVV10", "program": "dft", "energy_above_hull_meV_per_atom": 0, "magnetic_order": "none"}, "notes_on_the_results": {"notes": ["By Löwdin's projections, Sb's valence shell holds 1.35 s and 2.54 p electrons, of which the p orbital along the axis of Vzz holds 0.87 electrons, and the two across it 0.84 each on average. These counts move charge from anions to cations, so they compare only between sites with like neighbours, and to about 0.03 electron. In our tests an imbalance of under 0.2 electron followed the gradient poorly. In a few test crystals an s electron was worth about −19 mm/s of shift, and a p electron +1."]}, "run_times": {"this_property": ["r²SCAN+rVV10 single point with electric field gradients (16 atoms, 108 k-points): 12 s on 16 vCPUs (Intel Xeon).", "r²SCAN+rVV10 single point (16 atoms, 108 k-points): 13 s on 16 vCPUs (AMD EPYC).", "Together these used 6.7 vCPU-minutes."]}}